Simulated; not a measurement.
{"formula": "Sc2GeTe4", "space_group": "C2/m", "property": "Seebeck coefficient against doping and temperature", "of": {"carriers": "holes"}, "method": {"name": "Boltzmann equation at a constant relaxation time, on HSE06's bands with spin–orbit coupling, as our own script fitted them to its levels and r²SCAN's", "program": "The DFT code and BoltzTraP2 26.3.1", "known_error": "In our tests on 16 doped crystals with gaps under 1 eV in r²SCAN, it missed 66 measured coefficients by 20 μV/K in the median, and nine in ten by under 70."}, "notes": ["Each mass is that of one parabolic band with as many holes and the same conductivity or Seebeck coefficient. Those are of the holes alone, and count the undoped crystal's own among them.", "The values without an axis are for grains of all orientations side by side. In so low a symmetry the axes are the conductivity's principal ones, which are found anew at each doping and temperature.", "While one sign of carrier conducts, the coefficient depends on how the relaxation time changes with energy, and not on its length. The second set of values has scattering in proportion to the density of states, which in doped crystals missed measurements by more, nearly always falling short, and sometimes had the wrong sign.", "Doping only moves the Fermi level in the static crystal's bands, which is crude at 10²¹ per cm³. Phonon drag and polarons are left out, and whether the crystal can be so doped or so heated isn't calculated.", "The remaining notes are on the crystal's structure and ground state.", "With spin–orbit coupling a gap in r²SCAN+rVV10 is usually too narrow, so it needn't be nearer the real one than the gap without."], "caution": "Some of these results are doubtful; see the notes after them.", "structure": {"cell": {"a": 15.418, "b": 4.139, "c": 7.21, "beta": 116.27}, "sites": [["Sc", "4i", 0.2596, 0, 0.2782], ["Ge", "2a", 0, 0, 0], ["Te", "4i", 0.1211, 0, 0.4554], ["Te", "4i", 0.3653, 0, 0.0242]], "relaxed_in": "r²SCAN+rVV10", "starting_structure": "a calculated one from the Alexandria database"}, "values": {"net_doping_per_cm3": [1e+18, 1e+19, 1e+20, 1e+21], "seebeck_coefficient_microvolt_per_K": {"300 K": [445, 255, 106, 40], "600 K": [540, 364, 187, 74], "900 K": [30, 386, 246, 102]}, "seebeck_coefficient_with_scattering_by_density_of_states_microvolt_per_K": {"300 K": [370, 185, 56, 23], "600 K": [465, 283, 113, 35], "900 K": [109, 316, 163, 50]}, "seebeck_coefficient_by_axis_microvolt_per_K": {"best conducting": {"300 K": [437, 246, 93, 45], "600 K": [532, 345, 167, 82], "900 K": [204, 387, 226, 111]}, "second": {"300 K": [475, 286, 130, 37], "600 K": [577, 402, 218, 68], "900 K": [68, 422, 274, 94]}, "third": {"300 K": [431, 243, 106, 29], "600 K": [494, 359, 185, 63], "900 K": [-293, 294, 239, 97]}}, "conductivity_over_relaxation_time_1e18_per_ohm_m_s": {"300 K": [0.054, 0.53, 4.9, 37], "600 K": [0.049, 0.48, 4.5, 36], "900 K": [0.18, 0.46, 4.2, 35]}, "conductivity_over_relaxation_time_by_axis_1e18_per_ohm_m_s": {"best conducting": {"300 K": [0.1, 0.99, 8.3, 52], "600 K": [0.083, 0.8, 7.1, 51], "900 K": [0.21, 0.7, 6.2, 49]}, "second": {"300 K": [0.037, 0.37, 4.4, 46], "600 K": [0.044, 0.44, 4.7, 45], "900 K": [0.19, 0.5, 4.8, 44]}, "third": {"300 K": [0.023, 0.22, 1.9, 13], "600 K": [0.02, 0.19, 1.8, 12], "900 K": [0.14, 0.19, 1.6, 12]}}, "undoped_seebeck_coefficient_microvolt_per_K": {"300 K": -322, "600 K": -168, "900 K": -115}, "undoped_seebeck_coefficient_with_scattering_by_density_of_states_microvolt_per_K": {"300 K": -135, "600 K": -10, "900 K": -8}, "undoped_seebeck_coefficient_by_axis_microvolt_per_K": {"best conducting": {"300 K": -181, "600 K": 65, "900 K": 74}, "second": {"300 K": -415, "600 K": -179, "900 K": -83}, "third": {"300 K": -453, "600 K": -454, "900 K": -382}}, "undoped_conductivity_over_relaxation_time_1e18_per_ohm_m_s": {"300 K": 5.7e-06, "600 K": 0.011, "900 K": 0.18}, "undoped_conductivity_over_relaxation_time_by_axis_1e18_per_ohm_m_s": {"best conducting": {"300 K": 7.6e-06, "600 K": 0.013, "900 K": 0.2}, "second": {"300 K": 5.2e-06, "600 K": 0.01, "900 K": 0.19}, "third": {"300 K": 4.5e-06, "600 K": 0.01, "900 K": 0.16}}, "undoped_carriers_of_each_sign_per_cm3": {"300 K": 41000000000000.0, "600 K": 9.3e+16, "900 K": 1.7e+18}, "fermi_level_below_the_valence_band_top_eV": {"300 K": [-0.06, 0.0, 0.1, 0.34], "600 K": [-0.19, -0.07, 0.07, 0.33], "900 K": [-0.29, -0.17, 0.02, 0.32]}, "conductivity_mass_in_electron_masses": {"300 K": [0.52, 0.53, 0.58, 0.77], "600 K": [0.59, 0.59, 0.62, 0.78], "900 K": [0.65, 0.65, 0.67, 0.81]}, "seebeck_mass_in_electron_masses": {"300 K": [0.68, 0.71, 0.83, 1.3], "600 K": [0.84, 0.85, 0.92, 1.3], "900 K": [0.97, 0.97, 1.0, 1.2]}, "highest_power_factor_over_relaxation_time_1e10_W_per_m_K2_s": {"300 K": 6.2, "600 K": 21, "900 K": 38}, "doping_at_that_power_factor_per_cm3": {"300 K": 8e+20, "600 K": 7e+20, "900 K": 7e+20}, "seebeck_coefficient_at_that_power_factor_microvolt_per_K": {"300 K": 46, "600 K": 89, "900 K": 123}, "with_a_coefficient_of_at_least_100_microvolt_per_K": {"highest_power_factor_over_relaxation_time_1e10_W_per_m_K2_s": {"300 K": 5.4, "600 K": 20}, "doping_at_that_power_factor_per_cm3": {"300 K": 1e+20, "600 K": 5e+20}, "seebeck_coefficient_at_that_power_factor_microvolt_per_K": {"300 K": 104, "600 K": 101}}, "gap_of_these_bands_eV": 0.66}, "ground_state": {"method": "r²SCAN+rVV10", "program": "dft", "energy_above_hull_meV_per_atom": 52, "magnetic_order": "none"}, "notes_on_the_results": {"notes": ["The bands are r²SCAN's, corrected by a fit to HSE06's own levels at 50 k-points. Near the edges the fit misses a point that is left out of it by about 3 meV, on average.", "The bands have a gap of 0.66 eV, against a gap of 0.35 eV in r²SCAN with spin–orbit coupling. HSE06 was made self-consistent on a thin k-mesh, which can widen a narrow gap by about 0.05 eV.", "Within 0.3 eV of their top, the valence bands have maxima at the zone-boundary point k = (1, 0, 0) (one valley) and at the zone-boundary point k = (1, 0, 0) (one valley, 0.26 eV lower). Here k is in the reciprocal axes of the conventional cell. Valleys with a barrier of under 15 meV between them count as one. Where two bands cross, the interpolation can make the crossing look like a valley.", "The sums count the calculated bands' states within 1.2 eV of the band edges, with BoltzTraP2's limit on the Fermi function's argument (fd._FD_XMAX) set to 60. For the second set, our script finds the mean squared velocity at each energy in bins of 0.005 meV, on up to eight randomly shifted k-meshes.", "BoltzTraP2 interpolated the bands from 531 k-points that symmetry leaves distinct, and misses further points near the edges by about 1 meV. As a check, the sums were repeated with those further points in the interpolation, with other random shifts. That changes the given tables of Seebeck coefficients and conductivities by 1% or less, with a coefficient's size taken as at least 86 μV/K and at most 500.", "The undoped crystal's own electrons and holes change the coefficient by 10 μV/K or more up to 10¹⁸ per cm³ at 600 K and up to 10¹⁹ at 900 K, and the second set's often at heavier doping and lower temperature too. Those values hang on the gap, and on giving electrons and holes the same relaxation time.", "The undoped values hang on the gap, and the coefficient above all on the assumption that electrons and holes have the same relaxation time. At 300 and 600 K they hold only for a perfect crystal, since a real one's defects can outnumber so few carriers.", "The highest power factor is sought among the dopings of 10¹⁷ to 10²¹ per cm³ that give the coefficient the carriers' own sign, and leave the Fermi level within 0.5 eV of the gap. At 300 and 600 K its coefficient is under 100 μV/K in size, so the carriers' own conduction of heat would leave a poor thermoelectric.", "The remaining notes are on the crystal's structure and ground state.", "In r²SCAN+rVV10, a gap as narrow as this crystal's is often half the real one, or less."]}, "run_times": {"this_property": ["r²SCAN single point, 2 runs (7 atoms): 8 s (48 k-points) and 14 s (200 k-points) on 4 vCPUs.", "r²SCAN single point with band energies, 3 runs (7 atoms, 135 k-points): from 15 s (bands at 205 k-points) to 39 s (bands at 52 k-points) on 4 vCPUs, summing to 74 s.", "r²SCAN+SOC single point with band energies, 8 runs (7 atoms, 96 k-points): from 8 s (bands at 8 k-points) to 30 s (bands at 134 k-points) on 16 vCPUs (AMD EPYC), summing to 2.3 min.", "Gaussian-process model of a hybrid's correction to the bands, 3 runs: 1 to 2 s each on 4 vCPUs (Intel Xeon), summing to 4 s.", "HSE06+SOC single point with band energies, 2 runs (7 atoms, 16 k-points, light settings): 86 s (bands at 19 k-points) and 89 s (bands at 24 k-points) on 16 vCPUs (AMD EPYC).", "BoltzTraP2, band interpolation and Boltzmann transport, 2 runs (7 atoms, 6 bands): 10 s (567 irreducible k-points) and 13 s (531 irreducible k-points) on 4 vCPUs (AMD EPYC).", "BoltzTraP2, band interpolation and search for valleys (7 atoms, 6 bands, 531 irreducible k-points): 4 s on 4 vCPUs (Intel Xeon).", "Together these used 92 vCPU-minutes."]}}